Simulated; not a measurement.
{"formula": "La3Mg2Ga4", "space_group": "C2/m", "property": "electric field gradients and quadrupole couplings", "method": {"name": "r²SCAN", "program": "dft", "known_error": "In our tests on 74 crystals, 83 quadrupole couplings of various elements lay typically 10% from the measured ones, and within 25% four times in five, though small ones can be far off."}, "notes": ["The gradients are for atoms at rest. Vzz is the tensor's principal value of largest size. A coupling is the size of eQVzz/h, for the isotope's tabulated quadrupole moment Q (Stone, IAEA, INDC(NDS)-0833, 2021). A site's number counts its element's sites in the structure's order."], "caution": "Some of these results are doubtful; see the notes after them.", "structure": {"cell": {"a": 11.58, "b": 4.566, "c": 9.003, "beta": 107.16}, "sites": [["La", "2a", 0, 0, 0], ["La", "4i", 0.3677, 0, 0.3055], ["Mg", "4i", 0.3277, 0, 0.6575], ["Ga", "4i", 0.0747, 0, 0.4152], ["Ga", "4i", 0.2831, 0, 0.9445]], "relaxed_in": "r²SCAN", "starting_structure": "a calculated one from the Alexandria database"}, "values": {"sites": {"La1": {"Vzz_1e21_V_per_m2": 7.52, "asymmetry": 0.32, "isotope": "139La", "quadrupole_coupling_size_MHz": 37.5, "highest_NQR_line_MHz": 7.94}, "La2": {"Vzz_1e21_V_per_m2": 12.7, "asymmetry": 0.1, "isotope": "139La", "quadrupole_coupling_size_MHz": 63.2, "highest_NQR_line_MHz": 13.5}, "Mg": {"Vzz_1e21_V_per_m2": -1.0, "asymmetry": 0.87, "isotope": "25Mg", "quadrupole_coupling_size_MHz": 4.8, "highest_NQR_line_MHz": 1.3}, "Ga1": {"Vzz_1e21_V_per_m2": -4.78, "asymmetry": 0.92, "Vzz_axis": "along b", "isotope": "69Ga", "quadrupole_coupling_size_MHz": 19.8, "highest_NQR_line_MHz": 11.2}, "Ga2": {"Vzz_1e21_V_per_m2": -4.01, "asymmetry": 0.33, "Vzz_axis": "at 83° to its shortest bond (to Ga)", "isotope": "69Ga", "quadrupole_coupling_size_MHz": 16.6, "highest_NQR_line_MHz": 8.43}}}, "ground_state": {"method": "r²SCAN", "program": "dft", "energy_above_hull_meV_per_atom": 72, "magnetic_order": "none"}, "notes_on_the_results": {"notes": ["By Löwdin's projections, Ga1's p orbital along the axis of Vzz holds 1.03 electrons, and the two across it 0.90 each on average; Ga2's p orbital along the axis of Vzz holds 0.93 electrons, and the two across it 0.80 each on average. These counts move charge from anions to cations, so they compare only between sites with like neighbours, and to about 0.03 electron. In our tests an imbalance of under 0.2 electron followed the gradient poorly.", "At La1, La2 and Mg, a coarser mesh of k-points may change the gradient by up to a quarter, or by 0.04 × 10²¹ V/m² where it is small.", "Where the asymmetry is near 1, Vzz's sign and axis say little."]}, "run_times": {"this_property": ["r²SCAN single point with electric field gradients, 2 runs (9 atoms): 22 s (945 k-points) and 38 s (1,728 k-points) on 16 vCPUs (AMD EPYC).", "r²SCAN single point (9 atoms, 480 k-points): 17 s on 16 vCPUs (AMD EPYC).", "Together these used 21 vCPU-minutes."]}}